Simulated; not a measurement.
{"formula": "ScZrAu6", "space_group": "Pmm2", "property": "relaxed structure and formation energy", "method": {"name": "r²SCAN", "program": "our DFT code", "known_error": "On alloys and other crystals with few anions or none in our tests, it missed measured formation enthalpies by 0.05 eV per atom and volumes by 1.5% on average. Its competing phases and elements may have used one too. Put on one zero, their energies agreed within 0.13 meV per atom in nine of ten, but about one magnetic run in fifty ended in another state."}, "notes": ["A learned potential took the relaxation's first steps, and DFT finished it. No distortion of lower symmetry was looked for, except any that an order of spins or orbitals brings, so the crystal may be unstable against one.", "The values with spin–orbit coupling rest on a further run, with no atom moved. All the others leave it out. In our tests on six compounds, our DFT code and VASP differed by 0.01 eV per atom on average in the coupling's effect on the formation energy.", "The hull is built from a list of measured and predicted phases of these elements, in the same method. Most of those were relaxed by a learned potential and then loosely by DFT, which in a few left the potential's cell as it was.", "In our tests the cohesive energies of 22 transition metals missed by 0.4 eV per atom on average, and a compound carries its elements' errors in proportion.", "The states at the Fermi level are averaged over about 0.1 eV.", "A label such as Au1 counts that element's sites, in the structure's order.", "The formation energy is relative to hcp Sc (ferromagnetic in r²SCAN, unlike the real metal; the moments lower that metal by about 40 meV per Sc atom), ω-Zr (lower in r²SCAN than its usual form) and fcc Au.", "Our list of phases has no other structure of this formula, so none was compared."], "values": {"formation_energy_eV_per_atom": -0.618, "energy_above_hull_meV_per_atom": 2, "cohesive_energy_eV_per_atom": 4.4, "band_gap_eV": 0.0, "states_at_fermi_level_per_eV_per_atom": 0.38, "unenhanced_sommerfeld_coefficient_mJ_per_K2_per_mol_of_atoms": 0.9, "density_g_per_cm3": 15.11, "volume_Å3_per_atom": 18.11, "magnetic_order": "none", "formation_energy_with_spin_orbit_eV_per_atom": -0.64, "band_gap_with_spin_orbit_eV": 0.0, "states_at_fermi_level_with_spin_orbit_per_eV_per_atom": 0.38, "dimensions_of_bonding": 3, "is_polar": true, "nearest_neighbours_Å": {"Au–Au": 2.87, "Sc–Au": 2.88, "Zr–Au": 2.88}, "neighbours": {"Sc": "12 Au at 2.88 to 3.00 Å [anticuboctahedron]", "Zr": "12 Au at 2.88 to 3.00 Å [anticuboctahedron]", "Au1": "8 Au (2 at 2.87, 2 at 2.92 and 4 at 3.00 Å), 2 Zr at 2.88 Å and 2 Sc at 3.00 Å [anticuboctahedron]", "Au2": "8 Au (2 at 2.87, 2 at 2.91 and 4 at 3.00 Å), 2 Sc at 2.88 Å and 2 Zr at 3.00 Å [anticuboctahedron]", "Au3": "8 Au at 2.87 to 3.03 Å, 2 Sc at 2.88 and 2.94 Å and 2 Zr at 2.99 Å [anticuboctahedron]", "Au4": "8 Au at 2.87 to 3.04 Å, 2 Zr at 2.89 and 2.93 Å and 2 Sc at 2.99 Å [anticuboctahedron]"}, "lowest_mixture_of_other_formulas": [{"formula": "ZrAu3", "space_group": "Pmmn", "share_of_atoms": 0.5, "formation_energy_eV_per_atom": -0.548, "structure_is_from": "the Materials Project"}, {"formula": "ScAu4", "space_group": "I4/m", "share_of_atoms": 0.312, "formation_energy_eV_per_atom": -0.582, "structure_is_from": "the Materials Project"}, {"formula": "ScAu2", "space_group": "I4/mmm", "share_of_atoms": 0.188, "formation_energy_eV_per_atom": -0.874, "structure_is_from": "the Materials Project"}], "energy_above_that_mixture_meV_per_atom": 2}, "structure": {"cell": {"a": 4.855, "b": 6.009, "c": 4.965}, "sites": [["Sc", "1a", 0, 0, 0], ["Zr", "1d", 0.5, 0.5, 0.312], ["Au", "1b", 0, 0.5, 0.999], ["Au", "1c", 0.5, 0, 0.3129], ["Au", "2g", 0, 0.2519, 0.4935], ["Au", "2h", 0.5, 0.247, 0.8174]], "relaxed_in": "r²SCAN", "before_relaxation": {"source": "a calculated one from the Open Quantum Materials Database", "space_group": "Pmm2", "cell": {"a": 4.876, "b": 6.03, "c": 4.996}, "sites": [["Sc", "1a", 0, 0, 0], ["Zr", "1d", 0.5, 0.5, 0.3138], ["Au", "1b", 0, 0.5, 0.9978], ["Au", "1c", 0.5, 0, 0.3151], ["Au", "2g", 0, 0.2518, 0.4925], ["Au", "2h", 0.5, 0.2468, 0.8195]]}}, "notes_on_the_results": {"notes": ["No lower state came from starting with parallel or opposed spins."]}, "run_times": {"relaxation_and_ground_state": ["The learned potential PET-MAD, first guess at the structure, which DFT may not use (8 atoms): 14 s on 4 vCPUs (AMD EPYC).", "Our DFT code, r²SCAN single point, 9 runs: from 14 s (8 atoms, 200 k-points, light settings) to 60 s (16 atoms, 100 k-points, spin-polarised, light settings) on 4 vCPUs (AMD EPYC), summing to 4.1 min.", "Our DFT code, r²SCAN single point, 3 runs (16 atoms, spin-polarised, light settings): from 18 s (5×5×5 k-mesh) to 22 s (108 k-points) on 16 vCPUs (AMD EPYC), summing to 61 s.", "Our DFT code, r²SCAN relaxation (8 atoms, 240 k-points, 5 steps): 15 s on 16 vCPUs (AMD EPYC).", "Our DFT code, r²SCAN single point with band energies (8 atoms, 300 k-points, bands at 264 k-points): 12 s on 16 vCPUs (Intel Xeon).", "Our DFT code, r²SCAN single point with density of states (8 atoms, 180 k-points, 1,440-point k-mesh for the density of states): 16 s on 16 vCPUs (AMD EPYC).", "Our DFT code, r²SCAN+SOC single point with density of states (8 atoms, 180 k-points, 1,440-point k-mesh for the density of states): 58 s on 16 vCPUs (AMD EPYC).", "Together these used 60 vCPU-minutes."]}}